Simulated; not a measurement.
{"formula": "Mn3Pd3Pt2", "space_group": "Cmmm", "property": "plasma frequency and Fermi velocity", "method": {"name": "r²SCAN", "program": "The DFT code and BoltzTraP2 26.3.1", "known_error": "In our tests on 28 metals, its plasma frequencies missed the measured ones by 13% in the median and were mostly too high, most of all in the magnets Fe and FeSn, at 1.7 and 2.6 times the measured."}, "notes": ["BoltzTraP2 interpolated the bands from 1884 irreducible k-points. The sums over the Fermi surface are at 300 K, without spin–orbit coupling. The plasma frequency is Drude's, unscreened. All electrons are taken to have one mean free path λ, which isn't calculated. Correlations that make electrons heavier are left out.", "These are the figures of the magnetic order that is given, and can change much with that order.", "The remaining notes are on the crystal's structure and ground state.", "r²SCAN can give a metal moments that are too large, or that the real one lacks, and can choose the wrong order.", "r²SCAN's large moments on Mn made several metals' volumes over 5% too large in our tests."], "structure": {"cell": {"a": 7.539, "b": 7.908, "c": 3.972}, "sites": [["Mn", "2a", 0, 0, 0], ["Mn", "4j", 0, 0.2642, 0.5], ["Pd", "2b", 0.5, 0, 0], ["Pd", "4e", 0.25, 0.25, 0], ["Pt", "4h", 0.2346, 0, 0.5]], "relaxed_in": "r²SCAN", "starting_structure": "a calculated one from the Open Quantum Materials Database"}, "values": {"plasma_frequency_eV": 4.52, "rms_fermi_velocity_1e5_m_per_s": 5.3, "resistivity_times_mean_free_path_1e-16_ohm_m2": 14.0, "lowest_plasma_frequency_eV": 4.32, "highest_plasma_frequency_eV": 4.7, "resistivity_times_mean_free_path_along_best_axis_1e-16_ohm_m2": 12.4, "resistivity_times_mean_free_path_along_worst_axis_1e-16_ohm_m2": 16.0, "spin_polarisation_of_current_percent": 16}, "ground_state": {"method": "r²SCAN", "program": "dft", "energy_above_hull_meV_per_atom": 6, "magnetic_order": "ferrimagnetic"}, "notes_on_the_results": {"notes": ["The plasma frequency is 4.70 eV along c, 4.55 along b and 4.32 along a, with a root mean square of 4.52.", "The resistivity times λ is 12.4 × 10⁻¹⁶ Ω m² along c, 14.1 along b and 16.0 along a, with a harmonic mean of 14.0.", "The mean plasma frequency is 3.44 eV for the majority spin and 2.93 eV for the minority spin, which add in squares. In these sums the two spins have 0.16 and 0.25 states per eV and atom, with root-mean-square velocities of 6.44 and 4.41 × 10⁵ m/s. With one relaxation time, the current's spin polarisation is 16%, in favour of the majority spin."]}, "run_times": {"this_property": ["r²SCAN single point with band energies, 11 runs (8 atoms, 800 k-points, spin-polarised): from 17 s (bands at 112 k-points) to 35 s (bands at 320 k-points) on 16 vCPUs (AMD EPYC), summing to 4.7 min.", "BoltzTraP2, band interpolation and Boltzmann transport, 4 runs (8 atoms, 13 bands): from 11 s (112 irreducible k-points) to 29 s (1,884 irreducible k-points) on 4 vCPUs (AMD EPYC), summing to 67 s.", "Together these used 79 vCPU-minutes."]}}